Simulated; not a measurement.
{"formula": "Cs2NpBr6", "space_group": "Fm-3m", "property": "a calculation that gave no result", "of": {"calculation": "the dielectric response"}, "method": {"name": "the dielectric response, for the crystal as relaxed in r²SCAN+rVV10", "program": "dft"}, "notes": ["Perturbation theory here doesn't take r²SCAN+rVV10 with spin. So this calculation moves atoms for the vibrations and the Born charges, and takes the electronic permittivity from HSE06, or failing that from PBEsol. It also repeats the whole in PBEsol, for comparison.", "The remaining notes are on the crystal's structure and ground state.", "A partly filled 5f shell has several states in r²SCAN, and a calculation can end in one that is up to 0.1 eV per atom above the lowest, with another gap and another ranking of the magnetic orders. An order of the 5f electrons can distort a crystal far more here than it really does: in our tests it strained a cubic one by 3.5%.", "The ground state's moments on neptunium are the spins alone, without the orbital moments that spin–orbit coupling brings. The real moments on neptunium, and their order, may be quite different, or they may vanish.", "r²SCAN puts the filled 5f levels of neptunium too high and the empty ones too low, so the real gap may be much wider than r²SCAN's, as it was by 1.5 to 2 eV in our tests of three dioxides.", "r²SCAN+rVV10 can choose the wrong magnetic order, or give one to a crystal that really has none."], "structure": {"cell": {"a": 10.974}, "sites": [["Cs", "8c", 0.25, 0.25, 0.25], ["Np", "4a", 0, 0, 0], ["Br", "24e", 0.2512, 0, 0]], "relaxed_in": "r²SCAN+rVV10", "starting_structure": "a calculated one from the Materials Project"}, "ground_state": {"method": "r²SCAN+rVV10", "program": "dft", "energy_above_hull_meV_per_atom": 0, "magnetic_order": "antiferromagnetic"}, "notes_on_the_results": {"notes": ["This run in r²SCAN+rVV10, on its own k-mesh, didn't regain the gap that the ground state's run has.", "The remaining notes are on the crystal's structure and ground state.", "The crystal's relaxation began in space group I4/mmm with 9 atoms in the primitive cell, and ended within 0.03 Å of the higher symmetry of space group Fm-3m.", "The spins lie 7.8 Å or more apart and hardly couple, so they would be paramagnetic at all but the lowest temperatures."]}, "run_times": {"this_calculation": ["r²SCAN+rVV10 finite-difference Γ-point phonons with their ground state, stopped by an error (18 atoms, 36 k-points, spin-polarised): 50 s on 16 vCPUs (AMD EPYC)."]}}